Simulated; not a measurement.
{"formula": "Rb2KNpF6", "space_group": "P2_1/c", "property": "band gap", "method": {"name": "HSE06, without phonons or spin–orbit coupling", "program": "dft", "known_error": "We have no test on such magnets, and in our tests on four magnetic dioxides of actinides HSE06 missed the measured gap by 0.3 eV on average."}, "notes": ["Spin–orbit coupling, which is left out, splits a partly filled f shell, and may change this gap markedly.", "The remaining notes are on the crystal's structure and ground state.", "A partly filled 5f shell has several states in r²SCAN, and a calculation can end in one that is up to 0.1 eV per atom above the lowest, with another gap and another ranking of the magnetic orders.", "The ground state's moments on neptunium are the spins alone, without the orbital moments that spin–orbit coupling brings. The real moments on neptunium, and their order, may be quite different, or they may vanish.", "r²SCAN puts the filled 5f levels of neptunium too high and the empty ones too low, so the real gap may be much wider than r²SCAN's, as it was by 1.5 to 2 eV in our tests of three dioxides.", "r²SCAN can choose the wrong magnetic order, or give one to a crystal that really has none."], "caution": "The crystal's structure or ground state is in some doubt; see the notes after the results.", "structure": {"cell": {"a": 6.586, "b": 6.79, "c": 11.29, "beta": 123.7}, "sites": [["Rb", "4e", 0.2213, 0.0513, 0.744], ["K", "2a", 0, 0, 0], ["Np", "2d", 0.5, 0, 0.5], ["F", "4e", 0.1706, 0.1911, 0.448], ["F", "4e", 0.2397, 0.7322, 0.4304], ["F", "4e", 0.3739, 0.0493, 0.266]], "relaxed_in": "r²SCAN", "starting_structure": "a calculated one from the Alexandria database"}, "values": {"band_gap_eV": 2.55, "gap_type": "direct", "valence_top_at": "Γ", "conduction_bottom_at": "Γ", "least_direct_gap_eV": 2.55, "band_gap_with_spin_orbit_eV": null}, "ground_state": {"method": "r²SCAN", "program": "dft", "energy_above_hull_meV_per_atom": 46, "band_gap_eV": 1.21, "band_gap_with_spin_orbit_eV": 0.88, "magnetic_order": "ferromagnetic", "kind_of_order_is_decided_in_this_method": false}, "notes_on_the_results": {"notes": ["Both edges belong to the majority spin.", "HSE06 with spin–orbit coupling isn't set up here for magnets. The change that the coupling makes in r²SCAN would leave a gap of 2.22 eV, but what it does to this partly filled shell there needn't hold in HSE06.", "The remaining notes are on the crystal's structure and ground state.", "The magnetic order is undecided, since the lowest states are too close to rank with confidence.", "The gap depends on the order: in r²SCAN and on the same k-points, another state, with opposed spins and no net moment, has a gap that is 0.06 eV wider."]}, "run_times": {"this_property": ["HSE06 single point with band energies (20 atoms, 24 k-points, bands at 6 k-points, spin-polarised): 16 min on 16 vCPUs (Intel Xeon).", "PBEsol+U single point, 2 runs (20 atoms, 8 k-points, spin-polarised): 30 to 47 s each on 4 vCPUs (Intel Xeon).", "PBEsol+U search for the lowest filling of the orbitals (20 atoms, 8 k-points, spin-polarised, light settings): 2.9 min on 4 vCPUs (Intel Xeon).", "HSE06 single point with band energies, with its SCF unconverged, 2 runs (20 atoms, 24 k-points, bands at 6 k-points, spin-polarised): 4.3 to 6.3 min each on 16 vCPUs (Intel Xeon).", "Together these used 7.4 vCPU-hours."]}}